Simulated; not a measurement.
{"material": "amorphous SiO₂/largely crystalline HfO₂ with an oxide layer of 75% Gd and 25% B", "family": "dipole layers between amorphous silica and largely crystalline hafnia", "design": {"dopant": "B", "codopant": "Gd", "share": 75}, "added_cations_1e14_per_cm2": {"B": 1.81, "Gd": 5.44}, "method": "Learned potentials made this structure. NEP89 quenched the two films, and PET-MAD relaxed them, and then, with every mass set to 25 u, melted the middle of the stack at 5000 K, held it at 3200 K for 4.5 ps, cooled it to 1400 K in 9 ps and then to 100 K, and relaxed it. r²SCAN in VASP at 420 eV (PAW, Γ point, dipole correction) then relaxed it for up to 12 steps, towards 0.12 eV/Å. Atoms tagged 0 stayed where the potentials put them, and those tagged 2 moved as one body. A threshold shift is the vacuum step of a blank, which is the same stack with a layer of HfO₂, less this stack's. The learned potential is poor for open 4f shells, so it melted Y in place of Gd, and only the DFT relaxation tells the two apart. There Gd is trivalent, with its 4f electrons held in the core, so their levels are left out of the gap. Our DFT code has no PAW file of Eu, Gd or Yb with 4f in the core, so VASP calculated these cells. The undoped ones are our DFT code's.", "check_against_measurements": "This method missed its check: for six elements, differences between mean shifts were 0.32 V off, where 0.25 was allowed and predicting no change gives 0.44. That supports a large change's direction, and not its size. The other quantities are unchecked. No measured shift was compared for B. Measured with Gd alone, in other stacks: about −0.35 V from a cap of unknown dose, though +0.11 V without the gate's silicon overlayer (Caraveo-Frescas et al., Applied Physics Letters, 2012).", "limits": "There is no silicon channel, gate metal or fixed charge, and the layer was put at the interface by hand. The potentials have no explicit long-range electrostatics. PET-MAD's energies favour large dipoles more than r²SCAN's do, so it probably exaggerates differences between layers. The slab's free faces can set its gap. The melt's height is fixed by an assumed volume for each oxide, which the added thickness mostly repeats.", "note": "This is one small glass. Its step scatters from glass to glass by 0.6 to 1.2 V, depending on the layer, so only the mean of many is a prediction. A state's shares are of its weight inside VASP's PAW spheres, and another division would give other shares.", "zero_of_the_shifts": "The blank only adds HfO₂ to HfO₂, which should shift nothing, yet its vacuum step lies 0.26 ± 0.05 V from that of the stack with no layer, for an unknown cause. So the zero of these shifts is unsure by about that much, and those from the blank were mostly more negative than the measured ones.", "threshold_shift_of_all_cells_V": {"mean": -0.361, "standard_error": 0.087, "cells": 128, "mean_from_the_stack_with_no_layer": -0.096}, "r2SCAN": {"vacuum_step_hafnia_less_silica_eV": -1.206, "slab_gap_eV": 4.119, "highest_filled_state_shares": {"O": 0.89, "Si": 0.0, "Hf": 0.08, "B": 0.0, "Gd": 0.03}, "lowest_empty_state_shares": {"O": 0.25, "Si": 0.01, "Hf": 0.47, "B": 0.04, "Gd": 0.23}, "threshold_shift_V": -0.496, "largest_force_left_eV_per_angstrom": 0.601, "dopants": {"B": {"effective_coordination_number": 2.49, "oxygen_bond_angstrom": 1.312, "share_of_its_oxygens_on_Si": 0.2, "share_of_its_oxygens_on_Hf": 0.4}, "Gd": {"effective_coordination_number": 5.53, "oxygen_bond_angstrom": 2.286, "share_of_its_oxygens_on_Si": 0.36, "share_of_its_oxygens_on_Hf": 0.71}}, "Si_O_Si_bridges": 43, "oxygens_on_one_Si": 10, "O_O_bonds": 0}, "structure_from_the_learned_potentials": {"cell_angstrom": [10.5, 10.5, 29.0], "elements": "O O O O O Si Si Si Si O Si Si O O O O O O O O Si Si O O Si Si O O O O Si O O Si Si O O Si O O Si Si Si Si O Si O O O O O O Si Si O O O Si O O O O O Si O O O O O Si O O Hf O Hf Hf Hf Hf O O O O O O O O O O O Hf O O O O O O O O O O O O O O Hf Hf Hf O O O O O Hf Hf Hf O O O O O Hf Hf Hf Hf Hf Hf O Hf O Hf Hf O O O O O Hf Hf O O Hf O O O O B Gd O Gd O O Gd O O O Gd O O O B O O Gd Gd", "tags": "01101001111001001110010101100011110000111111101110000111000000000011100122111121112121122122212112121221121221212121121212212222112211112122211211111111111111111111", "positions_angstrom": [[1.5, 6.109, 8.705], [9.742, 2.042, 12.1], [9.97, 9.831, 11.846], [9.453, 1.032, 5.378], [1.55, 0.15, 15.699], [4.208, 8.184, 6.383], [9.647, 2.476, 6.173], [9.698, 6.302, 11.716], [0.661, 8.768, 11.589], [3.957, 9.224, 10.762], [7.442, 4.127, 9.665], [3.072, 6.487, 8.572], [7.533, 4.379, 8.074], [9.851, 4.766, 12.275], [8.498, 3.562, 5.76], [2.8, 2.696, 7.697], [2.203, 1.335, 9.997], [1.089, 3.465, 10.855], [5.841, 7.528, 11.4], [9.347, 2.106, 7.736], [7.524, 4.675, 6.488], [10.029, 3.464, 11.283], [7.769, 8.031, 7.817], [3.798, 2.994, 11.147], [6.704, 9.218, 7.847], [0.266, 7.088, 9.071], [8.279, 6.948, 12.099], [3.265, 4.152, 5.613], [8.193, 6.123, 6.104], [9.105, 8.671, 5.577], [2.276, 2.385, 11.264], [5.712, 2.65, 12.956], [9.004, 0.672, 9.91], [5.324, 2.445, 11.391], [9.963, 10.041, 5.89], [0.976, 9.902, 5.37], [5.645, 8.907, 6.662], [2.952, 1.328, 8.562], [5.376, 0.816, 11.186], [1.946, 1.821, 12.724], [6.87, 6.318, 11.622], [4.262, 7.687, 11.18], [9.015, 0.591, 11.541], [8.369, 2.513, 16.168], [9.815, 6.262, 10.086], [2.338, 2.895, 6.141], [7.729, 0.438, 12.439], [3.632, 6.678, 10.097], [7.09, 5.596, 10.204], [3.351, 7.867, 7.736], [0.69, 3.065, 6.008], [9.98, 10.101, 7.512], [4.397, 5.188, 6.251], [4.961, 10.278, 10.022], [6.0, 9.266, 9.306], [6.387, 5.242, 12.681], [5.934, 4.643, 6.048], [2.359, 10.478, 5.985], [3.961, 5.355, 7.819], [3.424, 9.337, 5.563], [2.252, 0.192, 7.617], [2.692, 1.472, 5.39], [4.458, 0.77, 8.826], [8.807, 7.499, 6.71], [10.143, 7.243, 7.573], [4.354, 6.725, 5.636], [0.749, 8.403, 9.958], [8.9, 3.581, 10.148], [6.323, 3.103, 10.269], [9.003, 0.622, 8.293], [7.481, 0.161, 7.864], [3.687, 7.425, 12.705], [3.977, 5.038, 23.201], [5.127, 3.287, 23.626], [8.07, 5.062, 19.528], [5.988, 9.974, 17.85], [3.29, 1.642, 16.051], [0.782, 10.203, 17.755], [10.376, 3.297, 23.63], [9.297, 6.091, 18.268], [3.989, 6.776, 19.874], [4.108, 3.313, 19.482], [2.684, 3.295, 23.577], [8.928, 1.359, 15.169], [5.447, 5.038, 21.812], [1.596, 3.264, 19.951], [7.121, 3.12, 15.277], [5.446, 8.54, 21.81], [10.373, 10.296, 23.625], [5.722, 4.378, 14.293], [7.931, 10.294, 23.575], [7.973, 8.544, 21.618], [5.448, 1.541, 21.807], [6.553, 10.344, 16.062], [2.682, 10.292, 23.572], [1.611, 10.289, 19.758], [4.143, 5.317, 17.777], [2.726, 1.547, 21.617], [9.448, 3.506, 19.46], [2.724, 8.545, 21.613], [4.227, 10.337, 19.869], [5.124, 10.29, 23.622], [5.121, 6.788, 23.625], [1.989, 1.653, 17.846], [5.482, 6.779, 18.476], [1.312, 10.296, 22.099], [3.137, 8.681, 19.566], [7.975, 5.042, 21.62], [10.372, 6.793, 23.626], [6.189, 5.87, 15.444], [7.93, 6.797, 23.576], [3.82, 5.242, 13.866], [6.565, 3.291, 22.1], [8.255, 1.691, 19.476], [1.315, 3.297, 22.102], [4.535, 8.549, 18.054], [6.852, 5.183, 17.908], [7.976, 1.546, 21.619], [9.979, 1.171, 18.432], [7.934, 3.294, 23.577], [2.907, 4.998, 19.508], [3.974, 8.54, 23.198], [9.225, 8.543, 23.203], [0.432, 3.116, 18.179], [6.561, 6.79, 22.101], [9.228, 5.043, 23.204], [2.68, 6.795, 23.568], [3.98, 1.54, 23.201], [10.023, 8.683, 17.569], [3.186, 1.491, 19.542], [6.563, 10.292, 22.1], [0.196, 8.545, 21.813], [7.05, 0.115, 19.477], [6.908, 3.283, 19.897], [9.298, 6.854, 14.711], [2.0, 8.526, 17.877], [9.228, 1.546, 23.204], [0.556, 7.014, 18.104], [0.198, 1.549, 21.814], [2.726, 5.04, 21.615], [1.31, 6.794, 22.097], [1.403, 6.777, 19.901], [1.813, 3.021, 15.525], [0.196, 5.044, 21.811], [9.637, 3.449, 16.572], [3.638, 6.6, 13.824], [7.86, 6.667, 16.457], [0.34, 7.294, 12.283], [5.598, 3.347, 17.825], [4.185, 0.493, 14.703], [7.56, 2.129, 17.563], [2.882, 9.324, 14.252], [3.267, 7.22, 14.979], [0.94, 6.511, 15.939], [6.878, 8.068, 17.653], [6.647, 0.947, 14.215], [4.544, 1.253, 17.677], [6.743, 6.586, 20.028], [1.846, 9.366, 12.46], [10.402, 6.696, 15.192], [1.512, 4.948, 17.92], [4.428, 3.355, 15.838], [2.856, 5.04, 15.958], [0.49, 1.764, 14.307]]}, "structure_after_r2SCAN": {"cell_angstrom": [10.5, 10.5, 29.0], "elements": "O O O O O Si Si Si Si O Si Si O O O O O O O O Si Si O O Si Si O O O O Si O O Si Si O O Si O O Si Si Si Si O Si O O O O O O Si Si O O O Si O O O O O Si O O O O O Si O O Hf O Hf Hf Hf Hf O O O O O O O O O O O Hf O O O O O O O O O O O O O O Hf Hf Hf O O O O O Hf Hf Hf O O O O O Hf Hf Hf Hf Hf Hf O Hf O Hf Hf O O O O O Hf Hf O O Hf O O O O B Gd O Gd O O Gd O O O Gd O O O B O O Gd Gd", "tags": "01101001111001001110010101100011110000111111101110000111000000000011100122111121112121122122212112121221121221212121121212212222112211112122211211111111111111111111", "positions_angstrom": [[1.5, 6.109, 8.705], [9.623, 2.043, 12.091], [9.943, 9.834, 11.887], [9.453, 1.032, 5.378], [1.416, 0.062, 15.524], [4.208, 8.184, 6.383], [9.647, 2.476, 6.173], [9.714, 6.314, 11.666], [0.636, 8.798, 11.534], [3.932, 9.218, 10.688], [7.335, 4.163, 9.649], [3.072, 6.487, 8.572], [7.533, 4.379, 8.074], [9.813, 4.789, 12.273], [8.498, 3.562, 5.76], [2.8, 2.696, 7.697], [2.17, 1.334, 9.978], [0.963, 3.445, 10.786], [5.81, 7.557, 11.469], [9.347, 2.106, 7.736], [7.524, 4.675, 6.488], [9.927, 3.469, 11.278], [7.769, 8.031, 7.817], [3.686, 3.052, 11.092], [6.704, 9.218, 7.847], [0.258, 7.074, 9.053], [8.315, 7.068, 11.905], [3.265, 4.152, 5.613], [8.193, 6.123, 6.104], [9.105, 8.671, 5.577], [2.178, 2.408, 11.221], [5.662, 2.722, 12.845], [9.068, 0.658, 9.89], [5.206, 2.497, 11.309], [9.963, 10.041, 5.89], [0.976, 9.902, 5.37], [5.645, 8.907, 6.662], [2.952, 1.328, 8.562], [5.259, 0.854, 11.193], [1.848, 1.899, 12.699], [6.896, 6.383, 11.566], [4.244, 7.703, 11.141], [8.975, 0.564, 11.504], [8.272, 2.354, 15.904], [9.844, 6.188, 10.047], [2.338, 2.895, 6.141], [7.594, 0.338, 12.219], [3.664, 6.655, 10.076], [6.969, 5.65, 10.136], [3.351, 7.867, 7.736], [0.69, 3.065, 6.008], [9.98, 10.101, 7.512], [4.397, 5.188, 6.251], [4.953, 10.283, 10.015], [6.02, 9.281, 9.319], [6.621, 5.28, 12.676], [5.934, 4.643, 6.048], [2.359, 10.478, 5.985], [3.961, 5.355, 7.819], [3.424, 9.337, 5.563], [2.252, 0.192, 7.617], [2.692, 1.472, 5.39], [4.458, 0.77, 8.826], [8.807, 7.499, 6.71], [10.143, 7.243, 7.573], [4.354, 6.725, 5.636], [0.672, 8.418, 9.917], [8.748, 3.598, 10.207], [6.176, 3.142, 10.163], [9.003, 0.622, 8.293], [7.481, 0.161, 7.864], [3.588, 7.452, 12.619], [3.982, 4.904, 22.874], [5.132, 3.153, 23.299], [8.072, 4.936, 19.227], [5.875, 9.834, 17.681], [3.249, 1.581, 15.839], [0.717, 10.044, 17.501], [10.382, 3.163, 23.303], [9.282, 6.009, 18.003], [3.984, 6.622, 19.57], [4.07, 3.162, 19.231], [2.69, 3.161, 23.25], [8.667, 1.189, 14.85], [5.452, 4.904, 21.485], [1.564, 3.127, 19.629], [7.052, 3.14, 15.154], [5.451, 8.406, 21.483], [10.378, 10.162, 23.298], [5.748, 4.4, 14.163], [7.937, 10.16, 23.248], [7.979, 8.41, 21.291], [5.453, 1.407, 21.48], [6.381, 10.198, 15.875], [2.687, 10.158, 23.246], [1.61, 10.13, 19.486], [4.116, 5.138, 17.531], [2.731, 1.413, 21.291], [9.427, 3.379, 19.036], [2.729, 8.411, 21.286], [4.237, 10.152, 19.47], [5.129, 10.156, 23.296], [5.127, 6.654, 23.298], [1.962, 1.465, 17.608], [5.46, 6.625, 18.167], [1.317, 10.162, 21.773], [3.103, 8.494, 19.244], [7.98, 4.908, 21.293], [10.378, 6.659, 23.299], [6.039, 5.905, 15.388], [7.935, 6.663, 23.249], [3.892, 5.226, 13.622], [6.571, 3.157, 21.773], [8.256, 1.561, 19.195], [1.321, 3.163, 21.775], [4.463, 8.35, 17.71], [6.883, 5.076, 17.624], [7.982, 1.412, 21.292], [9.961, 1.009, 18.169], [7.939, 3.16, 23.25], [2.892, 4.848, 19.22], [3.98, 8.406, 22.871], [9.23, 8.409, 22.876], [0.464, 2.954, 17.838], [6.567, 6.656, 21.774], [9.233, 4.909, 22.877], [2.686, 6.661, 23.242], [3.985, 1.406, 22.874], [9.981, 8.517, 17.208], [3.18, 1.332, 19.25], [6.568, 10.158, 21.773], [0.202, 8.411, 21.486], [6.995, 0.027, 19.26], [6.918, 3.162, 19.609], [9.241, 6.937, 14.424], [1.946, 8.387, 17.573], [9.234, 1.412, 22.878], [0.542, 6.862, 17.803], [0.203, 1.415, 21.487], [2.731, 4.906, 21.289], [1.316, 6.66, 21.77], [1.414, 6.678, 19.593], [1.728, 2.947, 15.504], [0.201, 4.91, 21.484], [9.678, 3.133, 16.175], [3.626, 6.565, 13.685], [7.866, 6.752, 16.251], [0.374, 7.3, 12.23], [5.596, 3.226, 17.578], [4.073, 0.418, 14.487], [7.54, 1.96, 17.314], [2.77, 9.217, 14.186], [3.249, 7.102, 14.876], [0.846, 6.37, 15.627], [6.864, 8.026, 17.57], [6.456, 0.806, 13.986], [4.484, 1.164, 17.418], [6.713, 6.421, 19.726], [1.845, 9.421, 12.327], [10.362, 6.711, 14.895], [1.464, 4.844, 17.658], [4.379, 3.249, 15.555], [2.815, 4.944, 15.706], [0.328, 1.708, 14.257]]}, "run_times": ["melt and quench of 2 cells with the learned potential PET-MAD, 64 runs (164 atoms): 2,567 to 9,556 s each on 4 vCPUs (AMD EPYC, Intel Xeon).", "r²SCAN relaxation in VASP, 128 runs (164 atoms): 756 to 5,720 s each on 16 vCPUs (AMD EPYC, Intel Xeon).", "HSE06 single point in VASP, 4 runs (164 atoms): 1,456 to 2,248 s each on 16 vCPUs (AMD EPYC, Intel Xeon)."]}